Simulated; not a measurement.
{"material": "Er on ZnO(0001)", "family": "contacts to zinc oxide and gallium oxide", "design": {"semiconductor": "ZnO", "face": "(0001)", "contact": "Er"}, "method": "Our DFT code. The contact is strained by up to 7% to fit the semiconductor's face, in up to eight orientations. For each, the learned potential PET-MAD searches where the two crystals end and how their outer atoms lie. Cells are ranked by its interface energy plus its energy for straining 1 nm of the contact. The lowest four, of those within 0.4 J/m² of the lowest, are relaxed in r²SCAN with PAW at 480 eV. Each alternates semiconductor and contact, with no vacuum and two interfaces, which are searched separately. Unless the face is polar, its barrier is the mean of the two. The electrostatic potential in the semiconductor's middle places the bulk's HSE06 band edges against r²SCAN's Fermi level, and the result is the mean over the cells. A cell's k-mesh is shifted to leave out the zone's centre and its other high-symmetry points, so that r²SCAN's narrow gap holds the Fermi level back less. VASP supplied the edges' small steps from the k-mesh to the true extrema, and the valence edge's rise by spin–orbit coupling.", "check_against_measurements": {"summary": "This method failed its comparison with measurements on such contacts. Against published electron barriers of 28 contacts on ZnO and β-Ga₂O₃, it was 0.57 eV off (root mean square), and 0.28 eV too low on average. The difference between two contacts was 0.75 eV off, which is worse than the 0.25 eV of predicting none, as it makes barriers vary with the metal far more than measured ones do. Compounds and interface energies are unchecked. That comparison came before the search was made to favour stoichiometric faces, and a rerun of most of its cases was still worse than predicting none. The calculated gaps of ZnO and β-Ga₂O₃ are only 2.50 and 4.19 eV, against a measured 3.35 (as quoted in Allen's thesis, University of Canterbury, 2008) and 4.88 (as quoted by Mock et al., Physical Review B 96, 245205, 2017), so hole barriers are probably too low. So these values are this method's, and aren't known to be a real contact's.", "properties": {}}, "known_limit": "Where our DFT code holds a lanthanide's 4f shell in the core, it uses pslibrary's PAW files with an added f projector. That projector was set by agreement with VASP, so a repeat in VASP isn't wholly independent.", "no_result": "1 of its 1 cells gave no result, as their electrons didn't reach self-consistency, their distances or energies were impossible, or their runs were lost.", "run_times": ["structure search with the learned potential PET-MAD (89 atoms): 378 s on 16 vCPUs (Intel Xeon).", "r²SCAN relaxation in our DFT code (89 atoms): 103 s on 16 vCPUs (AMD EPYC).", "r²SCAN single point in our DFT code (89 atoms): 399 s on 16 vCPUs (AMD EPYC)."]}